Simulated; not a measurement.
{"formula": "Mg2RhAg", "space_group": "P4/mmm", "property": "orbital make-up of the electronic states", "method": {"name": "r²SCAN, with Löwdin's projections of the states", "program": "our DFT code", "known_error": "In our tests on 61 crystals, our DFT code and VASP agreed within 0.05 eV on a centre and 1 point on a share nine times in ten, but another choice of orbitals often changes a share by 10 to 60% of itself, and typically moves a centre by 0.1 eV, or by 0.3 for an early metal's d and 0.7 for a metal's p."}, "notes": ["Our DFT code projects the states on free atoms' orbitals, made orthogonal by Löwdin's method, and our own script averages over energy, so counts and shares are approximate.", "A shell's centre is the mean energy of the middle 80% of its filled states, over all its element's atoms, and its marks are the means around their 10% and 90% points. Its count includes its share of the bonds, so a formally empty shell has one too.", "Energies are from the Fermi level, and states are counted down to −12 eV. A shell may have gaps between its marks, so its centre is a mean and needn't be a level. Weight in a distant band can pull a mark far out, and the centre too.", "Densities of states are of both spins, and are converged to about 5%, except beside narrow peaks and in dips. Those at the Fermi level are averaged over about 0.1 eV, so beside a steep edge they take in its tail."], "caution": "Some of these results are doubtful; see the notes after them.", "structure": {"cell": {"a": 4.466, "c": 3.225}, "sites": [["Mg", "2e", 0, 0.5, 0.5], ["Rh", "1a", 0, 0, 0], ["Ag", "1c", 0.5, 0.5, 0]], "relaxed_in": "r²SCAN", "starting_structure": "a calculated one from the Open Quantum Materials Database"}, "values": {"filled_shells": {"Rh 4d": {"electrons_per_atom": 8.9, "centre_eV": -2.06, "lower_mark_eV": -3.3, "upper_mark_eV": -1.2}, "Ag 4d": {"electrons_per_atom": 9.9, "centre_eV": -5.71, "lower_mark_eV": -6.2, "upper_mark_eV": -4.9}}, "states_at_the_fermi_level_per_eV_per_atom": 0.34, "mean_states_per_eV_per_atom_in_ranges_from_the_fermi_level": {"−1.5 to 0 eV": 0.52, "−0.3 to 0 eV": 0.33, "0 to 0.3 eV": 0.37, "0 to 1.5 eV": 0.35}, "shares_at_the_fermi_level_percent": {"Rh 4d": 33, "Ag 4d": 3, "the rest": 63}, "states_at_the_fermi_level_per_eV_per_atom_of_its_element": {"Rh 4d": 0.46, "Ag 4d": 0.045}}, "ground_state": {"method": "r²SCAN", "program": "our DFT code", "energy_above_hull_meV_per_atom": 19, "magnetic_order": "none"}, "notes_on_the_results": {"notes": ["Within 1.5 eV of the Fermi level the density of states, per eV and atom and averaged over about 0.1 eV, is highest (1.41) at −1.35 eV. It stays above half of that from −2.98 to −1.18 eV, which reaches beyond those 1.5 eV. Within 1.5 eV of the Fermi level it is lowest (0.24) at −0.40 eV.", "The rest of the states lies in shells that aren't named, such as most elements' outer s, or in no orbital, as between the atoms. At the Fermi level it is so large that the named shells are a poor description. Most metals' empty p shells aren't projected on, so their neighbours' counts and shares take in part of that weight.", "The remaining notes are on the crystal's structure and ground state.", "The crystal lies 19 meV per atom above another structure of this formula, one from OQMD in space group P4/mmm too but with its atoms arranged differently."]}, "run_times": {"this_property": ["Our DFT code, r²SCAN single point with density of states (4 atoms, 704 k-points, 4,500-point k-mesh for the density of states): 19 s on 4 vCPUs (AMD EPYC)."]}}